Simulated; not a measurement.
{"material": "Ag(111) on TiN(110) (rock salt structure)", "family": "metal films on conducting carbides and nitrides", "design": {"metal": "Ag(111)", "substrate": "TiN(110)"}, "interface": "Ag(111) on TiN(110) (rock salt structure)", "metal_structure": "fcc", "model": "A clean film on a clean face, at 0 K. It is strained to a common cell with at least six of its atoms to a layer, and never to a smaller one or a multiple of that, even where the two lattices match, so it usually meets the face at many different sites. The work of adhesion is the work to part them, or twice the metal's surface energy if that is less. The contact angle follows from it by the Young–Dupré equation.", "method": "r²SCAN+rVV10 with PAW at 450 eV, in the DFT code. The learned potential PET-MAD searched for the face's reconstruction and the film's placing, and DFT relaxed the lowest that it found, with the ceramic's lower half held and the film's outer layers rigid. There is no dipole correction. Each material's crystal and surface energy, and an insulator's band edges, were calculated once beforehand, and aren't among this design's timed runs.", "check_against_measurements": {"summary": "The work of adhesion was compared with published wetting, mostly read at second hand (Samsonov 1980, Xiao 1996, Nicholas 1998, Frage 2002, and others). Nearly all is of liquid drops, whose works were divided by 0.78, the median ratio of the liquids' measured tensions to the calculated surface energies. Only six pairs on these crystals were scored, too few for a verdict. Changes between Ag, Cu, Co and Ni on TiN were 0.89 J/m² off, against 1.68 for predicting none. The one change of substrate was 2.7 J/m² off, against a single doubtful angle for Co on ZrN, so the least change is supported only for a change of metal. On TiN and TiC, Ag, Cu, Co and Sn came out 0.5 to 1.2 J/m² too high. Pairs that reacted in the laboratory or were disputed were left out, though some are allowed here, such as Co on TiC. The angle was not scored, and the height is unchecked. Those six are all on the rock salt structure. Two that were found later, Cu on Mo₂C and Ag on Ti₂SnC, were missed by 0.1 and 0.2 J/m². The second was calculated to wet fully, so its value is just twice silver's surface energy. The other structures are unchecked, as are films of Sb, Bi and compounds.", "properties": {"work of adhesion": {"bar": "missed, with an error in a change of 1.30 J/m² where at most 0.45 was allowed, on 4 independent changes where 8 were needed", "least_change_taken_as_resolved": "1.5 J/m²"}}}, "known_limit": "The work to part is the strained film's, while the metal's surface energy is the unstrained one. The contact angle, the cap on the work of adhesion and any interface energy therefore mix the two, and may be biased where the strain changes the film's area by over 5%, as it does in this cell. The size of that bias wasn't calculated.", "work_of_adhesion_J_per_m2": 1.94, "work_to_part_J_per_m2": 1.94, "work_to_part_before_sides_relax_J_per_m2": 2.08, "work_to_part_by_PET_MAD_J_per_m2": 1.58, "contact_angle_degrees": 55, "metal_surface_energy_J_per_m2": 1.24, "ceramic_surface_energy_mean_of_both_faces_J_per_m2": 3.23, "first_layer_above_highest_ceramic_atom_angstrom": 2.42, "first_layer_to_nearest_ceramic_atom": {"Ag–Ti": {"least_angstrom": 2.67, "mean_angstrom": 2.88}, "Ag–N": {"least_angstrom": 2.42, "mean_angstrom": 2.85}}, "area_angstrom2": 75.7, "film_principal_strains": [0.0367, 0.0158], "angle_as_laid_between_film_shortest_in_plane_bond_and_face_shortest_repeat_degrees": 25.2, "k_mesh": [5, 2, 1], "structure_relaxed_by_PET_MAD": {"cell_angstrom": [[2.988, 4.225, 0.0], [-11.951, 8.45, 0.0], [0.0, 0.0, 27.82]], "elements": ["Ti", "Ti", "Ti", "Ti", "Ti", "Ti", "N", "N", "N", "N", "N", "N", "Ti", "Ti", "Ti", "Ti", "Ti", "Ti", "N", "N", "N", "N", "N", "N", "Ti", "Ti", "Ti", "Ti", "Ti", "Ti", "N", "N", "N", "N", "N", "N", "Ti", "Ti", "Ti", "Ti", "Ti", "Ti", "N", "N", "N", "N", "N", "N", "Ti", "Ti", "Ti", "Ti", "Ti", "Ti", "N", "N", "N", "N", "N", "N", "Ti", "Ti", "Ti", "Ti", "Ti", "Ti", "N", "N", "N", "N", "N", "N", "Ag", "Ag", "Ag", "Ag", "Ag", "Ag", "Ag", "Ag", "Ag", "Ag", "Ag", "Ag", "Ag", "Ag", "Ag", "Ag", "Ag", "Ag", "Ag", "Ag", "Ag", "Ag", "Ag", "Ag", "Ag", "Ag", "Ag", "Ag", "Ag", "Ag", "Ag", "Ag", "Ag", "Ag", "Ag", "Ag", "Ag", "Ag", "Ag", "Ag"], "positions_angstrom": [[-7.469, 10.562, 5.639], [-4.482, 6.337, 5.639], [-7.469, 6.337, 5.639], [-1.494, 6.337, 5.639], [-10.457, 10.562, 5.639], [-1.494, 2.112, 5.639], [-7.469, 8.451, 5.5], [-4.482, 4.226, 5.5], [-4.482, 8.451, 5.5], [-1.494, 4.226, 5.5], [-10.457, 8.451, 5.5], [1.494, 4.226, 5.5], [-8.964, 8.45, 6.86], [-2.988, 8.45, 6.86], [-5.976, 8.45, 6.86], [-2.988, 4.225, 6.86], [2.987, 4.225, 6.86], [-0.001, 4.225, 6.86], [-8.963, 10.563, 6.949], [-5.975, 6.338, 6.949], [-5.975, 10.563, 6.949], [-2.988, 6.338, 6.949], [-0.0, 2.112, 6.949], [-0.0, 6.338, 6.949], [-7.469, 10.563, 8.447], [-4.482, 6.338, 8.447], [-7.469, 6.338, 8.447], [-1.494, 6.338, 8.447], [1.494, 2.113, 8.447], [-1.494, 2.113, 8.447], [-7.469, 8.45, 8.447], [-4.482, 4.225, 8.447], [-4.482, 8.45, 8.447], [-1.494, 4.225, 8.447], [-10.457, 8.45, 8.447], [1.494, 4.225, 8.447], [-8.967, 8.449, 9.968], [-5.976, 4.23, 9.964], [-5.978, 8.45, 9.955], [-2.989, 4.227, 9.96], [-0.002, 0.0, 9.956], [-0.002, 4.224, 9.963], [-8.963, 10.561, 9.945], [-5.972, 6.339, 9.947], [-8.966, 6.337, 9.946], [-2.986, 6.341, 9.945], [-0.002, 2.113, 9.948], [-2.985, 2.113, 9.947], [-7.479, 10.557, 11.536], [-4.468, 6.343, 11.532], [-7.478, 6.335, 11.523], [-1.499, 6.339, 11.521], [1.496, 2.112, 11.524], [-1.502, 2.109, 11.532], [-7.477, 8.444, 11.488], [-4.471, 4.226, 11.48], [-4.473, 8.45, 11.484], [-1.49, 4.222, 11.477], [-10.469, 8.446, 11.484], [1.483, 4.222, 11.478], [-8.98, 8.436, 12.835], [-2.966, 8.475, 12.836], [-5.971, 8.436, 12.818], [-2.97, 4.223, 12.837], [-8.99, 12.683, 12.829], [-0.008, 4.215, 12.852], [-8.961, 10.571, 12.877], [-5.98, 6.35, 12.882], [-8.963, 6.316, 12.882], [-2.984, 6.339, 12.871], [0.006, 2.103, 12.874], [-2.998, 2.113, 12.867], [1.28, 4.652, 15.331], [0.945, 1.734, 15.163], [-1.194, 6.38, 15.095], [-1.468, 3.529, 15.305], [-3.677, 8.055, 15.413], [-3.97, 5.018, 15.331], [-5.93, 9.828, 15.297], [-6.252, 6.776, 15.253], [-8.257, 11.5, 15.281], [-8.515, 8.545, 15.466], [-0.764, 1.888, 17.607], [1.906, 3.104, 17.615], [-3.19, 3.503, 17.612], [-0.472, 4.845, 17.614], [-5.572, 5.244, 17.659], [-2.862, 6.47, 17.606], [-7.941, 6.9, 17.668], [-5.326, 8.178, 17.645], [-10.36, 8.659, 17.609], [-7.626, 9.96, 17.68], [0.199, 3.248, 19.967], [-0.1, 0.291, 19.967], [-2.192, 4.939, 19.967], [-2.49, 1.981, 19.967], [-4.582, 6.629, 19.967], [-4.88, 3.671, 19.967], [-6.972, 8.319, 19.967], [-7.27, 5.361, 19.967], [-9.362, 10.009, 19.967], [-9.661, 7.051, 19.967], [1.194, 4.657, 22.32], [0.896, 1.699, 22.32], [-1.196, 6.347, 22.32], [-1.494, 3.389, 22.32], [-3.586, 8.037, 22.32], [-3.884, 5.079, 22.32], [-5.976, 9.727, 22.32], [-6.274, 6.769, 22.32], [-8.366, 11.417, 22.32], [-8.665, 8.46, 22.32]]}, "structure_relaxed_by_DFT": {"cell_angstrom": [[2.988, 4.225, 0.0], [-11.951, 8.45, 0.0], [0.0, 0.0, 27.82]], "elements": ["Ti", "Ti", "Ti", "Ti", "Ti", "Ti", "N", "N", "N", "N", "N", "N", "Ti", "Ti", "Ti", "Ti", "Ti", "Ti", "N", "N", "N", "N", "N", "N", "Ti", "Ti", "Ti", "Ti", "Ti", "Ti", "N", "N", "N", "N", "N", "N", "Ti", "Ti", "Ti", "Ti", "Ti", "Ti", "N", "N", "N", "N", "N", "N", "Ti", "Ti", "Ti", "Ti", "Ti", "Ti", "N", "N", "N", "N", "N", "N", "Ti", "Ti", "Ti", "Ti", "Ti", "Ti", "N", "N", "N", "N", "N", "N", "Ag", "Ag", "Ag", "Ag", "Ag", "Ag", "Ag", "Ag", "Ag", "Ag", "Ag", "Ag", "Ag", "Ag", "Ag", "Ag", "Ag", "Ag", "Ag", "Ag", "Ag", "Ag", "Ag", "Ag", "Ag", "Ag", "Ag", "Ag", "Ag", "Ag", "Ag", "Ag", "Ag", "Ag", "Ag", "Ag", "Ag", "Ag", "Ag", "Ag"], "positions_angstrom": [[-7.469, 10.562, 5.639], [-4.482, 6.337, 5.639], [-7.469, 6.337, 5.639], [-1.494, 6.337, 5.639], [-10.457, 10.562, 5.639], [-1.494, 2.112, 5.639], [-7.469, 8.451, 5.5], [-4.482, 4.226, 5.5], [-4.482, 8.451, 5.5], [-1.494, 4.226, 5.5], [-10.457, 8.451, 5.5], [1.494, 4.226, 5.5], [-8.964, 8.45, 6.86], [-2.988, 8.45, 6.86], [-5.976, 8.45, 6.86], [-2.988, 4.225, 6.86], [2.987, 4.225, 6.86], [-0.001, 4.225, 6.86], [-8.963, 10.563, 6.949], [-5.975, 6.338, 6.949], [-5.975, 10.563, 6.949], [-2.988, 6.338, 6.949], [-0.0, 2.112, 6.949], [-0.0, 6.338, 6.949], [-7.469, 10.563, 8.447], [-4.482, 6.338, 8.447], [-7.469, 6.338, 8.447], [-1.494, 6.338, 8.447], [1.494, 2.113, 8.447], [-1.494, 2.113, 8.447], [-7.469, 8.45, 8.447], [-4.482, 4.225, 8.447], [-4.482, 8.45, 8.447], [-1.494, 4.225, 8.447], [-10.457, 8.45, 8.447], [1.494, 4.225, 8.447], [-8.961, 8.449, 9.98], [-5.978, 4.227, 9.98], [-5.976, 8.449, 9.977], [-2.988, 4.224, 9.977], [0.002, 0.001, 9.978], [0.001, 4.224, 9.982], [-8.964, 10.562, 9.941], [-5.973, 6.338, 9.941], [-8.965, 6.336, 9.941], [-2.986, 6.338, 9.94], [-0.001, 2.112, 9.942], [-2.987, 2.112, 9.941], [-7.478, 10.558, 11.522], [-4.461, 6.347, 11.514], [-7.476, 6.335, 11.506], [-1.498, 6.338, 11.514], [1.498, 2.116, 11.512], [-1.497, 2.111, 11.511], [-7.472, 8.448, 11.473], [-4.47, 4.228, 11.464], [-4.473, 8.452, 11.471], [-1.49, 4.226, 11.462], [-10.469, 8.449, 11.469], [1.486, 4.225, 11.462], [-8.979, 8.436, 12.833], [-2.962, 8.484, 12.839], [-5.968, 8.435, 12.823], [-2.968, 4.214, 12.839], [-8.992, 12.693, 12.838], [-0.003, 4.218, 12.853], [-8.959, 10.568, 12.855], [-5.975, 6.347, 12.864], [-8.964, 6.327, 12.86], [-2.987, 6.337, 12.85], [0.004, 2.108, 12.865], [-2.989, 2.118, 12.86], [1.288, 4.662, 15.326], [0.954, 1.742, 15.154], [-1.176, 6.38, 15.104], [-1.473, 3.517, 15.298], [-3.664, 8.05, 15.408], [-3.976, 5.041, 15.31], [-5.941, 9.799, 15.278], [-6.268, 6.787, 15.229], [-8.242, 11.502, 15.274], [-8.554, 8.539, 15.467], [-0.775, 1.894, 17.575], [1.901, 3.096, 17.578], [-3.194, 3.503, 17.574], [-0.468, 4.851, 17.577], [-5.569, 5.258, 17.617], [-2.862, 6.461, 17.574], [-7.943, 6.889, 17.623], [-5.323, 8.176, 17.608], [-10.369, 8.667, 17.596], [-7.628, 9.964, 17.638], [0.2, 3.248, 19.89], [-0.099, 0.291, 19.89], [-2.19, 4.938, 19.89], [-2.489, 1.981, 19.89], [-4.58, 6.628, 19.89], [-4.879, 3.671, 19.89], [-6.971, 8.318, 19.89], [-7.269, 5.361, 19.89], [-9.361, 10.008, 19.89], [-9.66, 7.051, 19.89], [1.196, 4.657, 22.243], [0.897, 1.699, 22.243], [-1.194, 6.347, 22.243], [-1.493, 3.389, 22.243], [-3.585, 8.037, 22.243], [-3.883, 5.079, 22.243], [-5.975, 9.727, 22.243], [-6.273, 6.769, 22.243], [-8.365, 11.417, 22.243], [-8.664, 8.459, 22.243]]}, "run_times": ["search of a film's placings with PET-MAD (112 atoms): 29 s on 16 vCPUs (Intel Xeon).", "r²SCAN+rVV10 relaxation of a slab, 5 runs (40 to 112 atoms): 49 to 783 s each on 16 vCPUs (AMD EPYC, Intel Xeon)."]}